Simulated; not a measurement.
{"formula": "Pt2BrCl", "space_group": "R3m", "property": "effective masses", "method": {"name": "r²SCAN+rVV10 without spin–orbit coupling or phonons, as the bare bands' conductivity masses, averaged over each edge's carriers at 300 K", "program": "The DFT code and BoltzTraP2 26.3.1", "known_error": "In our tests against HSE06 with spin–orbit coupling, r²SCAN's mean masses were 8% off for the electrons of 12 semiconductors and 13% off for the holes of nine, which were mostly too light."}, "notes": ["A carrier's mass is the harmonic mean over directions.", "The distance to the next band is the least at one k-point, among the states within 0.1 eV of the edge.", "Spin–orbit coupling on its heavy atoms can change the masses markedly.", "Coordinates of k are in the reciprocal axes of the conventional cell."], "caution": "The crystal's structure or ground state is in some doubt; see the notes after the results.", "structure": {"cell": {"a": 3.637, "c": 21.743}, "sites": [["Pt", "3a", 0, 0, 0], ["Pt", "3a", 0, 0, 0.266], ["Br", "3a", 0, 0, 0.5312], ["Cl", "3a", 0, 0, 0.7282]], "relaxed_in": "r²SCAN+rVV10", "starting_structure": "a calculated one from the Alexandria database"}, "values": {"electron_mass_mₑ": 0.81, "electron_masses_by_direction_mₑ": {"in the ab plane": 0.76, "along c": 0.92}, "electron_density_of_states_mass_mₑ": 2.6, "effective_density_of_conduction_states_at_300_K_per_cm3": 1.1e+20, "conduction_bottom_at": "near k = (0.21, 0.21, 1.5)", "distance_to_the_next_conduction_band_eV": 1.26, "hole_mass_mₑ": 0.42, "hole_masses_by_direction_mₑ": {"in the ab plane": 0.47, "along c": 0.35}, "hole_density_of_states_mass_mₑ": 0.39, "effective_density_of_valence_states_at_300_K_per_cm3": 6.2e+18, "valence_top_at": "zone-boundary point k = (0, 0, 1.5)", "distance_to_the_next_valence_band_eV": 0.73}, "ground_state": {"method": "r²SCAN+rVV10", "program": "dft", "energy_above_hull_meV_per_atom": 3, "magnetic_order": "none"}, "notes_on_the_results": {"notes": ["The remaining notes are on the crystal's structure and ground state.", "In our tests on compounds of Rh, Ir, Pd, Pt or Au with oxygen or a halogen, so narrow a gap in r²SCAN+rVV10 was typically 45 to 65% narrower than HSE06's, which may itself be too wide."]}, "run_times": {"this_property": ["r²SCAN+rVV10 single point with band energies, 7 runs (4 atoms, 128 k-points): from 8 s (bands at 1 k-point) to 24 s (bands at 291 k-points) on 4 vCPUs, summing to 96 s.", "BoltzTraP2, band interpolation and Boltzmann transport (4 atoms, 3 bands, 611 irreducible k-points): 37 s on 4 vCPUs (Intel Xeon).", "Together these used 8.9 vCPU-minutes."]}}